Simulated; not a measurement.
{"formula": "Rb2Y2Te3S", "space_group": "P3m1", "property": "Bader charges", "method": {"name": "r²SCAN+rVV10, with Bader's analysis of the density", "program": "our DFT code", "known_error": "In our tests on over 100 crystals, our DFT code's and VASP's mean charges of an element differed by 0.01 e in the median, and by about 0.3 e at most, in perchlorates, where our DFT code's match a calculation with all the electrons."}, "notes": ["Sites are numbered by element in the order of the structure's list, and are given only where an element's atoms differ by 0.05 e or more.", "A Bader charge is not an oxidation state: in a salt it's usually smaller, and in an alloy it also counts how the atoms share the space.", "Our own script averages the atoms' charges, and gives any maximum of the density on a bond between two like atoms of a non-metal or metalloid to those atoms.", "The values leave out spin–orbit coupling.", "The remaining notes are on the crystal's structure and ground state.", "The gap in r²SCAN+rVV10 is typically 20 to 30% too narrow, by our tests.", "With spin–orbit coupling a gap in r²SCAN+rVV10 is usually too narrow, so it needn't be nearer the real one than the gap without."], "values": {"mean_charges_e": {"Rb": 0.78, "Y": 1.92, "Te": -1.31, "S": -1.45}, "charges_of_unlike_sites_e": {"Y1": 1.97, "Y2": 1.87}, "mean_basin_volumes_Å3": {"Rb": 29.0, "Y": 16.2, "Te": 47.9, "S": 37.0}}, "structure": {"cell": {"a": 4.357, "c": 16.576}, "sites": [["Rb", "1a", 0, 0, 0], ["Rb", "1b", "1/3", "2/3", 0.4791], ["Y", "1c", "2/3", "1/3", 0.2178], ["Y", "1c", "2/3", "1/3", 0.7397], ["Te", "1a", 0, 0, 0.3254], ["Te", "1a", 0, 0, 0.6337], ["Te", "1b", "1/3", "2/3", 0.8461], ["S", "1b", "1/3", "2/3", 0.1377]], "relaxed_in": "r²SCAN+rVV10", "starting_structure": "a calculated one from the Open Quantum Materials Database"}, "ground_state": {"method": "r²SCAN+rVV10", "program": "our DFT code", "energy_above_hull_meV_per_atom": 33, "magnetic_order": "none"}, "run_times": {"this_property": ["Our DFT code, r²SCAN+rVV10 single point with Bader charges (8 atoms, 225 k-points): 48 s on 4 vCPUs (Intel Xeon)."]}}